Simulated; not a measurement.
{"material": "amorphous B₀.₉Ti₀.₁O₁.₅₅ on GaN", "family": "amorphous insulators on GaN and silicon carbide", "design": {"channel": "GaN", "host": "B", "guest": "Ti", "share": 0.1, "nitrogen": 0}, "what": "one cell of amorphous B₀.₉Ti₀.₁O₁.₅₅", "formula": "Ti5B46O79", "method": "Quenched from the melt with the learned potential PET-MAD, which also gave the vibrations, and relaxed with its cell in r²SCAN (our DFT code). The gap with vibrations is from one snapshot, so its difference from the gap at rest is noisy. A gap is at Γ. It passes over one filled level for every 20 anions, and up to as many empty ones that are spread over fewer than ten atoms. The optical permittivity is from r²SCAN in VASP.", "check_against_measurements": {"summary": "Barriers for holes were compared with 18 photoemission values from three groups, mostly of simple oxides on GaN. A change of insulator within one group's values was 0.63 eV off, against 1.03 eV for predicting no change, but among the metal oxides alone it was hardly better than predicting no change. Barriers for electrons failed the same check (1.6 eV off, no better than no change), and oxynitrides, the interface's own dipole and the other properties are unchecked.", "properties": {"barrier for holes": {"bar": "missed, with an error in a change of 0.63 eV, where 0.5 was allowed and predicting no change gives 1.03", "least_change_taken_as_resolved": "0.65 eV"}}, "failed": {"barrier for electrons": "an error in a change of 1.63 eV, against a bar of 0.50 and 1.60 for predicting no change"}}, "caveats": ["The hybrid's gaps of these glasses can miss those of real films by about 2 eV either way. Silica's is 9.9 eV against a measured 8.9 (Afanas'ev and Stesmans, 2000), and MgO's barriers on GaN are 2.3 eV for holes and 0.1 for electrons, against a measured 1.2 and 2.8 (Supardan and colleagues, 2019)."], "caution": "Some of these results are doubtful; see the notes after them.", "quench_ps": 14.1, "partly_crystallised": false, "density_g_cm3": 1.746, "optical_permittivity_zz": 2.147, "gap_ev": {"r2scan": 4.612, "hse06": 5.962, "dielectric_dependent_pbe0": 9.113, "dielectric_dependent_pbe0_with_vibrations": 8.848}, "cations": {"B": {"anions_around": 2.978, "median_bond_angstrom": 1.366}, "Ti": {"anions_around": 4.6, "median_bond_angstrom": 1.834}}, "largest_force_left_ev_angstrom": 0.037, "structure_from_learned_potential": {"lattice_angstrom": [[12.347, 0.0, 0.0], [0.0, 12.347, 0.0], [0.0, 0.0, 12.347]], "sites_fractional": [["O", 0.5858, 0.8106, 0.3155], ["O", 0.0481, 0.9084, 0.0565], ["B", 0.3658, 0.659, 0.7897], ["O", 0.7532, 0.5127, 0.1488], ["O", 0.6336, 0.2686, 0.8482], ["B", 0.6195, 0.9236, 0.1146], ["O", 0.474, 0.1316, 0.676], ["O", 0.8052, 0.9065, 0.4391], ["O", 0.8791, 0.8846, 0.9659], ["B", 0.323, 0.7466, 0.0454], ["O", 0.6908, 0.4096, 0.7292], ["B", 0.9708, 0.0698, 0.5642], ["O", 0.6447, 0.45, 0.9122], ["B", 0.6631, 0.7421, 0.0311], ["O", 0.3736, 0.2552, 0.7723], ["B", 0.1189, 0.2931, 0.8122], ["O", 0.1279, 0.187, 0.779], ["B", 0.1705, 0.9152, 0.6716], ["B", 0.0903, 0.1006, 0.723], ["O", 0.403, 0.1243, 0.3777], ["B", 0.3273, 0.1059, 0.932], ["B", 0.2105, 0.5976, 0.1093], ["B", 0.0555, 0.4734, 0.1342], ["B", 0.4116, 0.7279, 0.6116], ["O", 0.2681, 0.6835, 0.8361], ["O", 0.2299, 0.7056, 0.0887], ["B", 0.1304, 0.4921, 0.314], ["O", 0.984, 0.7784, 0.849], ["O", 0.1742, 0.9127, 0.5614], ["B", 0.7868, 0.5905, 0.0782], ["B", 0.6658, 0.3033, 0.747], ["O", 0.5264, 0.608, 0.4264], ["O", 0.522, 0.9112, 0.1663], ["O", 0.998, 0.9962, 0.2559], ["O", 0.3931, 0.0766, 0.8455], ["O", 0.0969, 0.663, 0.751], ["O", 0.9084, 0.6218, 0.7656], ["O", 0.7868, 0.9964, 0.7735], ["B", 0.8844, 0.803, 0.8923], ["B", 0.2831, 0.6945, 0.4658], ["B", 0.2971, 0.2739, 0.8499], ["Ti", 0.561, 0.3482, 0.1761], ["O", 0.4719, 0.262, 0.2533], ["Ti", 0.6368, 0.6992, 0.3925], ["O", 0.5053, 0.7775, 0.6449], ["B", 0.6581, 0.198, 0.5611], ["B", 0.6959, 0.5266, 0.2438], ["O", 0.4145, 0.8983, 0.3216], ["O", 0.7948, 0.7469, 0.8606], ["O", 0.8639, 0.5616, 0.0041], ["O", 0.3305, 0.8534, 0.0194], ["O", 0.7164, 0.7519, 0.5067], ["O", 0.9955, 0.1072, 0.665], ["O", 0.9797, 0.4213, 0.0726], ["B", 0.1421, 0.9825, 0.4802], ["B", 0.1868, 0.7253, 0.7708], ["O", 0.3666, 0.6529, 0.6788], ["O", 0.2697, 0.5863, 0.4847], ["O", 0.1063, 0.6002, 0.3239], ["O", 0.6864, 0.2504, 0.2663], ["O", 0.5929, 0.6789, 0.9745], ["O", 0.8662, 0.3897, 0.9221], ["B", 0.2868, 0.9446, 0.063], ["O", 0.0252, 0.3462, 0.8314], ["B", 0.8391, 0.0115, 0.4373], ["B", 0.8985, 0.0435, 0.2488], ["B", 0.4101, 0.1745, 0.2769], ["O", 0.0483, 0.041, 0.4904], ["B", 0.4868, 0.6714, 0.9503], ["Ti", 0.0949, 0.9059, 0.1949], ["O", 0.3501, 0.1188, 0.2015], ["B", 0.2889, 0.4972, 0.422], ["O", 0.6745, 0.2321, 0.6628], ["O", 0.2866, 0.0369, 0.0057], ["O", 0.98, 0.04, 0.9288], ["O", 0.4584, 0.6438, 0.847], ["O", 0.1076, 0.5616, 0.0913], ["O", 0.6065, 0.3085, 0.0375], ["O", 0.2946, 0.2117, 0.9414], ["O", 0.8752, 0.2226, 0.8297], ["Ti", 0.8476, 0.0851, 0.8735], ["O", 0.2871, 0.5282, 0.1467], ["B", 0.7662, 0.0599, 0.0945], ["B", 0.4576, 0.5539, 0.3592], ["B", 0.9959, 0.6865, 0.7867], ["B", 0.5071, 0.8734, 0.2692], ["O", 0.7192, 0.6134, 0.3083], ["O", 0.0774, 0.4346, 0.2353], ["O", 0.6999, 0.2542, 0.4708], ["O", 0.7494, 0.6945, 0.0811], ["O", 0.6798, 0.0113, 0.1428], ["B", 0.9232, 0.3164, 0.8611], ["B", 0.6909, 0.2482, 0.3663], ["O", 0.2048, 0.44, 0.377], ["B", 0.7394, 0.9259, 0.7032], ["O", 0.6301, 0.9103, 0.7054], ["O", 0.8406, 0.065, 0.3405], ["B", 0.5206, 0.0653, 0.6028], ["O", 0.4576, 0.4461, 0.129], ["O", 0.2411, 0.9427, 0.1677], ["O", 0.4104, 0.6814, 0.0302], ["B", 0.7746, 0.8424, 0.5259], ["B", 0.9733, 0.9452, 0.9846], ["O", 0.2143, 0.3459, 0.8324], ["B", 0.3953, 0.523, 0.1747], ["O", 0.2198, 0.7456, 0.3904], ["O", 0.4368, 0.5908, 0.2555], ["B", 0.6283, 0.3413, 0.9351], ["O", 0.4881, 0.9601, 0.5892], ["O", 0.6518, 0.8518, 0.0381], ["Ti", 0.3247, 0.0141, 0.3086], ["O", 0.3603, 0.7544, 0.5175], ["B", 0.4152, 0.1518, 0.7661], ["O", 0.8653, 0.0671, 0.5311], ["O", 0.8621, 0.0728, 0.1488], ["O", 0.1982, 0.9905, 0.3865], ["B", 0.8083, 0.6486, 0.808], ["O", 0.7215, 0.584, 0.7985], ["O", 0.6031, 0.1051, 0.5389], ["B", 0.1369, 0.7062, 0.3281], ["B", 0.9057, 0.4577, 0.0001], ["O", 0.3933, 0.4698, 0.3972], ["O", 0.8033, 0.873, 0.6289], ["O", 0.1501, 0.008, 0.7288], ["B", 0.5422, 0.8807, 0.6441], ["O", 0.6203, 0.4522, 0.2703], ["O", 0.2006, 0.8259, 0.7291], ["O", 0.0813, 0.7787, 0.2658], ["O", 0.7611, 0.0945, 0.99], ["B", 0.6868, 0.4816, 0.8142]]}, "structure_after_r2scan": {"lattice_angstrom": [[12.799, -0.408, -0.32], [-0.408, 12.855, 0.16], [-0.32, 0.16, 11.583]], "sites_fractional": [["O", 0.542, 0.7725, 0.3231], ["O", 0.0561, 0.9458, 0.0531], ["B", 0.3879, 0.7218, 0.812], ["O", 0.7534, 0.5046, 0.1527], ["O", 0.633, 0.2858, 0.8284], ["B", 0.6459, 0.9217, 0.1377], ["O", 0.4499, 0.1812, 0.6644], ["O", 0.7552, 0.8844, 0.4363], ["O", 0.8915, 0.8984, 0.9554], ["B", 0.3306, 0.707, 0.0777], ["O", 0.7043, 0.4217, 0.7062], ["B", 0.9762, 0.0482, 0.5475], ["O", 0.6634, 0.4582, 0.8988], ["B", 0.6882, 0.7363, 0.0823], ["O", 0.3566, 0.2474, 0.8095], ["B", 0.1193, 0.2763, 0.8445], ["O", 0.1154, 0.1986, 0.7649], ["B", 0.1834, 0.9411, 0.6649], ["B", 0.0923, 0.1074, 0.7127], ["O", 0.3666, 0.1227, 0.3776], ["B", 0.3375, 0.0557, 0.9207], ["B", 0.2109, 0.5539, 0.1147], ["B", 0.04, 0.4561, 0.1478], ["B", 0.4216, 0.7763, 0.6076], ["O", 0.2915, 0.7336, 0.8541], ["O", 0.2352, 0.6585, 0.0969], ["B", 0.1055, 0.5076, 0.3375], ["O", 0.0003, 0.8012, 0.8509], ["O", 0.1847, 0.9333, 0.5468], ["B", 0.7969, 0.5803, 0.0822], ["B", 0.671, 0.3198, 0.7249], ["O", 0.5074, 0.5775, 0.4611], ["O", 0.5575, 0.9226, 0.1975], ["O", 0.9762, 0.962, 0.2602], ["O", 0.3977, 0.0696, 0.825], ["O", 0.1196, 0.6951, 0.7746], ["O", 0.9382, 0.6372, 0.7755], ["O", 0.7939, 0.0083, 0.7478], ["B", 0.9017, 0.8148, 0.8896], ["B", 0.2872, 0.7134, 0.4586], ["B", 0.2859, 0.2279, 0.8931], ["Ti", 0.5501, 0.3358, 0.1675], ["O", 0.4708, 0.2512, 0.2652], ["Ti", 0.6061, 0.6679, 0.3973], ["O", 0.5114, 0.8395, 0.6234], ["B", 0.6464, 0.215, 0.5349], ["B", 0.6862, 0.5119, 0.2402], ["O", 0.4232, 0.9065, 0.3251], ["O", 0.82, 0.7457, 0.8609], ["O", 0.8669, 0.5513, 0.0056], ["O", 0.3473, 0.8116, 0.0842], ["O", 0.6928, 0.7224, 0.512], ["O", 0.9956, 0.0905, 0.6541], ["O", 0.9577, 0.4085, 0.0861], ["B", 0.1392, 0.9888, 0.4564], ["B", 0.2059, 0.7632, 0.7856], ["O", 0.3888, 0.7128, 0.6949], ["O", 0.2646, 0.6164, 0.5036], ["O", 0.1032, 0.6122, 0.3103], ["O", 0.6766, 0.2293, 0.2263], ["O", 0.595, 0.6915, 0.0407], ["O", 0.8766, 0.3997, 0.8972], ["B", 0.3049, 0.906, 0.0697], ["O", 0.0393, 0.3371, 0.8633], ["B", 0.8194, 0.9722, 0.4255], ["B", 0.8871, 0.0118, 0.2357], ["B", 0.4118, 0.1618, 0.277], ["O", 0.0537, 0.0436, 0.4712], ["B", 0.4965, 0.6886, 0.9934], ["Ti", 0.0966, 0.9202, 0.2031], ["O", 0.3894, 0.092, 0.1886], ["B", 0.2575, 0.5182, 0.4602], ["O", 0.678, 0.2508, 0.6385], ["O", 0.331, 0.9598, 0.972], ["O", 0.9799, 0.0596, 0.9095], ["O", 0.4779, 0.7161, 0.8795], ["O", 0.1097, 0.5193, 0.0892], ["O", 0.593, 0.3212, 0.0205], ["O", 0.2835, 0.1364, 0.9566], ["O", 0.882, 0.2432, 0.7948], ["Ti", 0.8592, 0.1067, 0.8393], ["O", 0.2808, 0.4871, 0.1591], ["B", 0.7739, 0.0601, 0.0624], ["B", 0.4305, 0.5275, 0.3939], ["B", 0.0189, 0.7098, 0.799], ["B", 0.5082, 0.8654, 0.2814], ["O", 0.6838, 0.6012, 0.3007], ["O", 0.05, 0.4399, 0.2649], ["O", 0.7137, 0.2341, 0.4423], ["O", 0.776, 0.6821, 0.0865], ["O", 0.6808, 0.0154, 0.093], ["B", 0.9329, 0.3248, 0.8505], ["B", 0.6936, 0.229, 0.3319], ["O", 0.1622, 0.4688, 0.4298], ["B", 0.7265, 0.9494, 0.6801], ["O", 0.6308, 0.9871, 0.6486], ["O", 0.8179, 0.0228, 0.3201], ["B", 0.4864, 0.1163, 0.5879], ["O", 0.444, 0.4214, 0.1255], ["O", 0.2469, 0.9402, 0.157], ["O", 0.4143, 0.6501, 0.0576], ["B", 0.7336, 0.8203, 0.5316], ["B", 0.9777, 0.9694, 0.9754], ["O", 0.2106, 0.2967, 0.9073], ["B", 0.3869, 0.4842, 0.1847], ["O", 0.233, 0.7506, 0.3625], ["O", 0.4342, 0.5394, 0.2767], ["B", 0.6291, 0.3549, 0.918], ["O", 0.4575, 0.0115, 0.5879], ["O", 0.6992, 0.8358, 0.1197], ["Ti", 0.3285, 0.0022, 0.2962], ["O", 0.3655, 0.7783, 0.5048], ["B", 0.4032, 0.1644, 0.767], ["O", 0.8767, 0.0116, 0.5191], ["O", 0.8662, 0.0521, 0.1276], ["O", 0.1783, 0.984, 0.3481], ["B", 0.8378, 0.6539, 0.8085], ["O", 0.7562, 0.5854, 0.784], ["O", 0.5581, 0.1554, 0.5103], ["B", 0.1426, 0.7127, 0.3044], ["B", 0.902, 0.4527, 0.9965], ["O", 0.3463, 0.4709, 0.4392], ["O", 0.753, 0.8557, 0.6407], ["O", 0.1633, 0.0321, 0.7167], ["B", 0.5329, 0.9439, 0.618], ["O", 0.6235, 0.4262, 0.2659], ["O", 0.2114, 0.8587, 0.7323], ["O", 0.0883, 0.783, 0.2385], ["O", 0.7798, 0.1148, 0.9604], ["B", 0.7101, 0.4888, 0.7975]]}, "notes_on_the_results": {"known_limit": "Against 12 measured cases on GaN and SiC, ten of this method's conduction edges were within about 0.8 eV, as often high as low. MgO's was about 3 eV too low, and that of an oxide of Al and Ti 1.5 eV too high. So a change in the barrier for electrons between insulators was no better than predicting none. "}, "run_times": ["r²SCAN and HSE06 on the channel's crystal in our DFT code (4 atoms): 11 s on 16 vCPUs (Intel Xeon).", "melt, quench and vibrations of the glass with PET-MAD, 6 runs (130 atoms): 2,050 to 2,421 s each on 4 vCPUs (Intel Xeon).", "r²SCAN relaxation of the glass in our DFT code, 6 runs (130 atoms): 234 to 874 s each on 16 vCPUs (AMD EPYC).", "levels of the glass in our DFT code, once with HSE06 and twice with dielectric-dependent PBE0, 6 runs (130 atoms): 256 to 439 s each on 16 vCPUs (AMD EPYC).", "melt and quench of the insulator on the channel with PET-MAD, 10 runs (307 atoms): 1,335 to 2,073 s each on 16 vCPUs (AMD EPYC, Intel Xeon).", "r²SCAN relaxation of the stack in our DFT code, 10 runs (397 atoms): 421 to 1,012 s each on 16 vCPUs (AMD EPYC, Intel Xeon)."]}